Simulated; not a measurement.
{"formula": "Ca2MgAu3", "space_group": "P-3m1", "property": "Mössbauer parameters", "of": {"nucleus": "197Au"}, "method": {"name": "r²SCAN", "program": "dft", "known_error": "Those of linear gold(I) were 11 to 38% too small, and those of square-planar gold(III) up to 1.9 mm/s off, most of all where the measured one is near zero."}, "notes": ["Spin–orbit coupling is left out, which can move the gradients at and beside Au. In our tests it moved some heavy elements' by next to nothing, and Bi's in Bi₂Se₃ by over half.", "The line was fitted to shifts from −1.47 to +2.45 mm/s, so one outside that range may be further off."], "caution": "Some of these results are doubtful; see the notes after them.", "values": {"sites": {"Au1": {"isomer_shift_mm_per_s": null, "quadrupole_splitting_mm_per_s": 1.27, "Vzz_1e21_V_per_m2": 12.0, "asymmetry": 0, "Vzz_axis": "along c (towards a neighbouring Ca)"}, "Au2": {"isomer_shift_mm_per_s": null, "quadrupole_splitting_mm_per_s": 0.51, "Vzz_1e21_V_per_m2": 4.78, "asymmetry": 0, "Vzz_axis": "along c (along its bonds to Ca and Mg)"}, "Au3": {"isomer_shift_mm_per_s": null, "quadrupole_splitting_mm_per_s": -1.34, "Vzz_1e21_V_per_m2": -12.6, "asymmetry": 0, "Vzz_axis": "along c (towards a neighbouring Mg)"}}}, "structure": {"cell": {"a": 4.993, "c": 12.059}, "sites": [["Ca", "1a", 0, 0, 0], ["Ca", "1b", 0, 0, 0.5], ["Ca", "2d", "1/3", "2/3", 0.1781], ["Mg", "2d", "1/3", "2/3", 0.6628], ["Au", "2c", 0, 0, 0.2539], ["Au", "2d", "1/3", "2/3", 0.4263], ["Au", "2d", "1/3", "2/3", 0.9043]], "relaxed_in": "r²SCAN", "starting_structure": "a calculated one from the Alexandria database"}, "ground_state": {"method": "r²SCAN", "program": "dft", "energy_above_hull_meV_per_atom": 50, "magnetic_order": "none"}, "notes_on_the_results": {"notes": ["The parameters are for atoms at rest. Velocities are for the γ ray of 77.3 keV. The splitting has the sign of eQVzz, for the ground level's tabulated quadrupole moment Q of +547 mb (Stone, IAEA, INDC(NDS)-0833, 2021). A site's number counts its element's sites in the structure's order.", "At Au1 the isomer shift comes out as +6.07 mm/s.", "At Au2 the isomer shift comes out as +5.44 mm/s.", "At Au3 the isomer shift comes out as +6.61 mm/s.", "At Au3, a coarser mesh of k-points changes the quadrupole splitting by 0.07 mm/s.", "By Löwdin's projections in the DFT code, Au1's d orbitals hold 9.74 electrons, and dxy + dx²−y² − (dxz + dyz)/2 − dz² is +0.01, with z along the axis of Vzz; Au2's d orbitals hold 9.76 electrons, and dxy + dx²−y² − (dxz + dyz)/2 − dz² is 0.00, with z along the axis of Vzz; Au3's d orbitals hold 9.73 electrons, and dxy + dx²−y² − (dxz + dyz)/2 − dz² is −0.01, with z along the axis of Vzz. These counts move charge from anions to cations, so they compare only between sites with like neighbours, and to about 0.03 electron. A positive imbalance makes Vzz more positive, but uneven p orbitals, which aren't counted, often outweigh it.", "The isomer shift is against a source in Pt, from the density at the nucleus by a straight line that is fitted to the measured shifts of 12 sites. It misses those by nearly a fifth of their range, so the shift isn't given as a value."]}, "run_times": {"this_property": ["r²SCAN single point with electric field gradients (12 atoms, 882 k-points): 68 s on 4 vCPUs (Intel Xeon).", "r²SCAN single point with electric field gradients on a coarser k-mesh as a check (12 atoms, 400 k-points): 64 s on 4 vCPUs (Intel Xeon).", "r²SCAN single point (12 atoms, 400 k-points): 43 s on 4 vCPUs (Intel Xeon).", "Together these used 12 vCPU-minutes."]}}